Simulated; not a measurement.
{"formula": "Pb5Zr3Ti2O15", "space_group": "Cm", "property": "band gap", "method": {"name": "HSE06, without phonons or spin–orbit coupling, but for the values that name the coupling", "program": "dft", "known_error": "In our tests on 25 oxides of early transition metals to which it gave 2 to 4 eV, HSE06 missed the measured gap, mostly an edge of absorption, by 0.4 eV on average, and was usually too wide."}, "notes": ["The change that spin–orbit coupling makes to the gap is from HSE06 made self-consistent with it.", "Coordinates of k are in the reciprocal axes of the conventional cell."], "structure": {"cell": {"a": 17.286, "b": 5.779, "c": 7.194, "beta": 105.52}, "sites": [["Pb", "2a", 0, 0, 0], ["Pb", "2a", 0.1833, 0, 0.8013], ["Pb", "2a", 0.3999, 0, 0.6043], ["Pb", "2a", 0.5895, 0, 0.4035], ["Pb", "2a", 0.7812, 0, 0.1879], ["Zr", "2a", 0.3885, 0, 0.0543], ["Zr", "2a", 0.7892, 0, 0.6551], ["Zr", "2a", 0.9903, 0, 0.454], ["Ti", "2a", 0.1926, 0, 0.2646], ["Ti", "2a", 0.5919, 0, 0.8634], ["O", "2a", 0.0918, 0, 0.3165], ["O", "2a", 0.2809, 0, 0.1229], ["O", "2a", 0.4908, 0, 0.9157], ["O", "2a", 0.6837, 0, 0.729], ["O", "2a", 0.8813, 0, 0.5072], ["O", "4b", 0.0426, 0.2635, 0.6335], ["O", "4b", 0.1386, 0.2482, 0.021], ["O", "4b", 0.236, 0.2525, 0.4132], ["O", "4b", 0.3436, 0.2383, 0.8215], ["O", "4b", 0.4469, 0.2581, 0.2245]], "relaxed_in": "r²SCAN", "starting_structure": "a calculated one from the Materials Project"}, "values": {"band_gap_eV": 3.86, "gap_type": "direct", "valence_top_at": "zone-boundary point k = (0, 0, 0.5)", "conduction_bottom_at": "zone-boundary point k = (0, 0, 0.5)", "least_direct_gap_eV": 3.86, "band_gap_with_spin_orbit_eV": 3.62, "least_direct_gap_with_spin_orbit_eV": 3.62}, "ground_state": {"method": "r²SCAN", "program": "dft", "energy_above_hull_meV_per_atom": 33, "band_gap_eV": 3.14, "band_gap_with_spin_orbit_eV": 2.96, "magnetic_order": "none"}, "run_times": {"this_property": ["HSE06 single point with band energies, 2 runs (25 atoms): 37 s (16 k-points, bands at 6 k-points) and 41 s (15 k-points, bands at 3 k-points) on 16 vCPUs (AMD EPYC).", "HSE06+SOC single point with band energies (25 atoms, 15 k-points, bands at 3 k-points): 2.2 min on 32 vCPUs (AMD EPYC).", "Together these used 90 vCPU-minutes."]}}